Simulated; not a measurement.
{"formula": "YInSeS", "space_group": "P-6m2", "property": "piezoelectric response", "method": {"name": "r²SCAN+rVV10, from the Berry phases and stresses of strained cells, the Born charges and the vibrations at Γ, at 0 K, with the response to a field in r²SCAN", "program": "dft", "known_error": "In our tests of r²SCAN on three crystals like wurtzite, d₃₃ was 2 to 20% from the measured one, and a soft crystal's coefficients, or those whose electrons' and atoms' parts largely cancel, can be much further off."}, "notes": ["The coefficients are the independent ones of one domain, in Voigt's notation, with x along a and y in the plane of a and b. e is for a held strain, and d for a free crystal. Both change sign in the inverted crystal."], "caution": "The crystal's structure or ground state is in some doubt; see the notes after the results.", "structure": {"cell": {"a": 4.017, "c": 15.207}, "sites": [["Y", "2g", 0, 0, 0.2426], ["In", "1c", "1/3", "2/3", 0], ["In", "1f", "2/3", "1/3", 0.5], ["Se", "2h", "1/3", "2/3", 0.3517], ["S", "2i", "2/3", "1/3", 0.1453]], "relaxed_in": "r²SCAN+rVV10", "starting_structure": "a calculated one from the Open Quantum Materials Database"}, "values": {"largest_longitudinal_e_C_per_m2": 0.15, "largest_longitudinal_d_pC_per_N": 2.9, "largest_shear_d_pC_per_N": 5.9, "size_of_hydrostatic_d_pC_per_N": 0.0, "largest_longitudinal_g_mV_m_per_N": 13.3, "largest_thickness_coupling_k2_percent": 0.1, "largest_shear_thickness_coupling_k2_percent": 0.4, "largest_clamped_film_e31f_C_per_m2": 0.2, "largest_harvesting_figure_GPa": 0.18, "e_C_per_m2": {"e22": -0.15}, "d_pC_per_N": {"d22": -2.9}, "elastic_constants_GPa": {"C11": 78.5, "C12": 27.7, "C13": 27.8, "C33": 88.5, "C44": 23.0}}, "ground_state": {"method": "r²SCAN+rVV10", "program": "dft", "energy_above_hull_meV_per_atom": 73, "magnetic_order": "none"}, "notes_on_the_results": {"notes": ["The longitudinal e is largest in size along the lattice's [1 −1 0], at −0.15 C/m². Of that, 0.00 comes from the electrons with the atoms held, and −0.15 from the atoms' shifts, to which the vibration at 199 cm⁻¹ (78% S and 22% Y, by kinetic energy) gives −0.32.", "A plate's most nearly longitudinal thickness vibration has a coupling k² of up to 0.1%, with the plate's normal along the lattice's [1 −1 0]. Along it, the static permittivity with the cell held is 24.9, and the stiffness against stretching is 78 GPa. A shear thickness vibration's k² is up to 0.4%, with the normal along a. Its motion is along (x, y, z) = (0.00, 1.00, 0.00), with an e of 0.15 C/m² in size and a stiffness at zero field of 25.4 GPa. The static permittivity along that normal is 24.9.", "In a film that its substrate holds in the plane, the transverse coefficient e₃₁,f, which is the charge on its faces for a stretch in the plane, is up to 0.20 C/m² in size, with the film's normal along the lattice's [1 −1 0]. With that normal, e₃₁,f is +0.20 C/m² for a stretch along (x, y, z) = (0.50, 0.87, 0.00), against +0.05 for one across that. Of the +0.20, 0.00 comes from the electrons with the atoms held, and +0.20 from the atoms' shifts, to which the vibration at 199 cm⁻¹ (78% S and 22% Y, by kinetic energy) gives +0.43. The harvesting figure e₃₁,f²/ε is up to 0.18 GPa, with the normal along the lattice's [1 −1 0], where the film's relative permittivity is 24.9.", "In size, the largest longitudinal d is 2.9 pC/N, along the lattice's [1 −1 0]. The largest voltage coefficient g of a plate with electrodes on its faces, which is d over the free crystal's permittivity, both along its normal, is 13.3 mV m/N, along the lattice's [1 −1 0]. The largest shear coefficient of any cut is 5.9 pC/N in size, with the field along a, and the shear in a plane that contains the field. The crystal isn't polar, so an equal pressure on all sides gives no polarisation.", "The remaining notes are on the crystal's structure and ground state.", "At its size, the gap in r²SCAN+rVV10 is typically 20 to 40% too narrow, by our tests, and can be under half the real one."]}, "run_times": {"this_property": ["r²SCAN+rVV10 finite-difference Γ-point phonons with their ground state (8 atoms, 98 k-points): 17 s on 16 vCPUs (AMD EPYC).", "r²SCAN DFPT permittivity and Born charges with their ground state (8 atoms, 98 k-points, further k-points of its own for the field's response): 17 s on 16 vCPUs (AMD EPYC).", "r²SCAN+rVV10 single point with Berry-phase polarisation, 5 runs (8 atoms, 72 k-points): 14 to 37 s each on 4 vCPUs (Intel Xeon), summing to 2.1 min.", "Together these used 17 vCPU-minutes."]}}